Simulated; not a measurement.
{"formula": "Ag2O3", "space_group": "Fdd2", "property": "point defect", "of": {"defect": "F on O's site", "site": ["O", "8a", 0, 0, 0.0864]}, "method": {"name": "DD-RSH-CAM supercell at one k-point, with the atoms held where r²SCAN left them after a search in PBEsol, and corrected for its size", "program": "VASP 6.6.1, with our DFT code for the band gap and the permittivities, and pydefect 0.10.1 for the correction", "known_error": "Seventeen donors' levels were 0.19 eV from measured ones on average, but the six deeper than 0.1 eV were 0.4 off and the worst 1.7."}, "notes": ["Only the nearest neighbours are listed, so longer bonds may be left out.", "In our tests on nine oxides of Zn, Cd or main-group metals, DD-RSH-CAM's gap was always wider than the measured one, by 0.7 eV on average. So this gap may be too wide, and levels may lie nearer one edge or both than is given.", "The remaining notes are on the crystal's structure and ground state.", "In our tests on oxides and fluorides of Cu or Ag that is beyond divalent, the gap in r²SCAN was typically 45 to 65% narrower than HSE06's, which may itself be too wide."], "caution": "Some of these results are doubtful; see the notes after them.", "values": {"host_band_gap_eV": 1.94, "stable_charges": [1, 0], "further_charges_may_be_stable": true, "transition_levels": [{"charges": "+1/0", "above_valence_band_eV": null, "below_conduction_band_eV": null}]}, "structure": {"cell": {"a": 10.495, "b": 12.902, "c": 3.695}, "sites": [["Ag", "16b", 0.1175, 0.2035, 0], ["O", "8a", 0, 0, 0.0864], ["O", "16b", 0.0173, 0.3323, 0.1199]], "relaxed_in": "r²SCAN", "starting_structure": "a measured one from the Crystallography Open Database"}, "ground_state": {"method": "r²SCAN", "program": "our DFT code", "energy_above_hull_meV_per_atom": 86, "magnetic_order": "none"}, "notes_on_the_results": {"notes": ["Charges from +1 to −1 were calculated, in a supercell of 80 atoms whose images lie 10.5 Å apart. There, at one mean-value k-point, away from Γ, VASP relaxed ten defect structures with PBEsol, and then, with r²SCAN, the best at each charge that the defect held. A relaxation stops, often at its first step in the second functional, once it is predicted to gain under 4 meV more in the first or 8 meV in the second, and that gain is counted. One that runs out of steps may have up to 50 meV left. The size correction (after Kumagai and Oba) uses a static permittivity of 9.2 to 15.6 by axis. Of two sites it is on the one that is lowest at a charge of +1, by 0.49 eV in PBEsol. Its other charges were started only there, and on another site its levels may differ.", "VASP then ran DD-RSH-CAM on three of the defect's structures and on the perfect cell, with the atoms held. Those are the states that were stable in r²SCAN or might become so, and the hybrid hasn't tested any other charge. The valence-band top is the perfect cell's highest level, moved by r²SCAN's step from its k-point to the true top, and the gap of 1.9 eV is DD-RSH-CAM's by our DFT code. DD-RSH-CAM's share of exact exchange falls from 100% at short range to 9% at long range, which is the inverse of the crystal's electronic permittivity, and is half way between at 0.3 Å.", "A carrier that is widely spread in r²SCAN isn't shown to be localised in the hybrid. In so small a cell its exchange with itself and the size correction then make its level too deep, so that isn't settled.", "As the Fermi level rises through the gap, the defect's charge goes from +1 to 0. (+1/0) isn't settled, and came out 1.34 eV above the valence-band top and 0.59 eV below the conduction-band bottom. No negative state was found to be stable in the gap (though the crossing (0/−1) lies only 0.08 eV inside the conduction band).", "Counting from the valence-band top, the study from r²SCAN's energies, in HSE06's gap of 1.8 eV, has (+1/0) at 1.47 eV. That puts (+1/0) 0.28 eV below HSE06's conduction-band bottom.", "At a charge of +1, it has 2 Ag at 2.06 Å, where O had 2 Ag at 1.96 Å. At a charge of 0, with one unpaired electron and 38% of the atoms' spin on one Ag, it has 2 Ag at 2.08 Å, where O had 2 Ag at 1.96 Å.", "At a charge of 0, DD-RSH-CAM leaves a force of 1.1 eV/Å, net of any in the perfect cell, on an atom, so that state might gain up to some tenths of an eV by relaxing.", "Not every starting structure settled in the search for a distortion that traps an electron at a charge of +1, so a lower state at a charge of 0 may have been missed. At a charge of −1 the extra electrons spread widely from each of the search's usual starting structures that settled in PBEsol, whose conduction band lies too low. So three distorted starting structures were relaxed again at a k-point where that band lies 0.29 eV higher. None gave a settled structure with those electrons localised in the gap. A DX centre isn't ruled out."]}, "run_times": {"this_property": ["Our DFT code, r²SCAN DFPT permittivity and Born charges with their ground state (10 atoms, 192 k-points, further k-points of its own for the field's response): 16 s on 16 vCPUs (AMD EPYC).", "Our DFT code, RPA@r²SCAN dielectric matrix at one q-point with its ground state (10 atoms, 3 k-points, 1,123 empty bands, 150 eV screening cutoff): 14 s on 16 vCPUs (AMD EPYC).", "Our DFT code, DD-RSH-CAM single point (10 atoms, 192 k-points): 67 s on 16 vCPUs (AMD EPYC).", "Our DFT code, DD-RSH-CAM's screened stand-in single point with band energies (10 atoms, 192 k-points, bands at 5 k-points): 2.1 min on 16 vCPUs (AMD EPYC).", "Our DFT code, r²SCAN single point (10 atoms, 81 k-points): 11 s on 4 vCPUs (AMD EPYC).", "Our DFT code, HSE06 single point with band energies (10 atoms, 192 k-points, bands at 5 k-points): 1.9 min on 16 vCPUs (AMD EPYC).", "Our DFT code, r²SCAN single point with band energies (10 atoms, 192 k-points, bands at 4 k-points): 13 s on 4 vCPUs (AMD EPYC).", "Our DFT code, r²SCAN DFPT Γ-point phonons, permittivity and Born charges with their ground state (10 atoms, 192 k-points, further k-points of its own for the field's response): 2.8 min on 4 vCPUs (Intel Xeon Platinum 8488C).", "pydefect, finite-size charge corrections, 12 runs: 2 to 3 s each on 4 vCPUs, summing to 27 s.", "Its runs, timed or not, include those on the perfect crystal, and the semilocal search for the defect's structures."]}}